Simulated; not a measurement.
{"formula": "AgMnO3", "space_group": "Cmmm", "property": "magnetocrystalline anisotropy and orbital moments", "method": {"name": "r²SCAN with spin–orbit coupling, by second variation with a local stand-in for r²SCAN's exchange–correlation kernel in the spins' response", "program": "dft", "known_error": "On 20 ferromagnetic metals in our tests, given their measured structures and orders, it had the measured easy direction for 15 and the anisotropy constant within a factor of two for 10, but another order can reverse its sign."}, "notes": ["The finest k-mesh has 3,744 points, with 70 empty bands and a smearing of 0.1 eV.", "An element's sites are numbered as they come in the structure.", "The remaining notes are on the crystal's structure and ground state.", "r²SCAN+U can choose the wrong magnetic order, or give one to a crystal that really has none."], "caution": "The crystal's structure or ground state is in some doubt; see the notes after the results.", "structure": {"cell": {"a": 7.229, "b": 10.354, "c": 2.902}, "sites": [["Ag", "2a", 0, 0, 0], ["Ag", "2b", 0.5, 0, 0], ["Mn", "4f", 0.25, 0.25, 0.5], ["O", "4j", 0, 0.1798, 0.5], ["O", "8p", 0.2047, 0.3637, 0]], "relaxed_in": "r²SCAN+U (U = 1.7 eV on Mn)", "starting_structure": "a calculated one from the Alexandria database"}, "values": {"anisotropy_constant_MJ_per_m3": null}, "ground_state": {"method": "r²SCAN+U", "program": "dft", "energy_above_hull_meV_per_atom": 44, "magnetic_order": "ferrimagnetic"}, "notes_on_the_results": {"notes": ["None of the figures below is given as a value, since it is an oxide or a halide that comes out as a metal, which is often false and then spoils the anisotropy.", "Spin–orbit coupling is added to the collinear state by second variation. In r²SCAN the spin moments within atomic spheres are Ag1 −0.28, Ag2 −0.25, Mn 2.52, O1 −0.25, O2 −0.07 μB. This calculation leaves out the U, so its moments and gap differ from the ground state's. The net spin moment gives μ₀M = 0.48 T.", "The easiest direction comes out as a. Spins along b cost 0.100 meV per magnetic atom more, and along c, the hardest, 0.347. The barrier between the first two is K = 0.296 MJ/m³, to within about 0.007 from the k-points and their smearing.", "Orbital moments within atomic spheres, in second variation, with the spins along a and then along b, and positive where parallel to the atom's spin: Ag1 0.099 and 0.037; Ag2 0.015 and 0.015; Mn −0.013 and −0.012; O1 −0.010 and −0.001; O2 −0.002 and −0.001 μB.", "The remaining notes are on the crystal's structure and ground state.", "The crystal comes out as a metal with its U, which suits insulators: a U favours moments, and an order of charges or orbitals that would open a gap can be missed."]}, "run_times": {"this_property": ["r²SCAN single point with force-theorem magnetic anisotropy, 2 runs (10 atoms, 468 k-points, spin-polarised): 30 s and 94 s (3,744-point k-mesh for the non-self-consistent bands) on 16 vCPUs (AMD EPYC).", "pymatgen, Ewald sums of magnetic dipoles: 1 s on 4 vCPUs (Intel Xeon).", "Together these used 33 vCPU-minutes."]}}